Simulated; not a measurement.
{"formula": "MnAuSn", "space_group": "F-43m", "property": "Mössbauer parameters", "of": {"nucleus": "197Au"}, "method": {"name": "r²SCAN", "program": "dft", "known_error": "In our tests on ten salts, and no alloy, its splittings missed the measured ones by 0.4 mm/s on average, and by as much where they were small."}, "notes": ["The parameters are for atoms at rest. They are calculated with harder PAW data than usual. Velocities are for the γ ray of 77.3 keV.", "The hyperfine field rests on the calculated magnetic order, leaves out its orbital and dipolar parts, which can be as large, and isn't given as a value. It has hardly been tested at this nucleus, and may be several times off.", "The line was fitted to shifts from −1.47 to +2.45 mm/s, so one outside that range may be further off.", "The values leave out spin–orbit coupling.", "The remaining notes are on the crystal's structure and ground state.", "r²SCAN can give a metal moments that are too large, or that the real one lacks, and can choose the wrong order.", "r²SCAN's large moments on Mn made several metals' volumes over 5% too large in our tests."], "structure": {"cell": {"a": 6.344}, "sites": [["Mn", "4a", 0, 0, 0], ["Au", "4c", 0.25, 0.25, 0.25], ["Sn", "4b", 0.5, 0.5, 0.5]], "relaxed_in": "r²SCAN", "starting_structure": "a calculated one from the Materials Project"}, "values": {"sites": {"Au": {"isomer_shift_mm_per_s": null, "quadrupole_splitting_mm_per_s": 0, "contact_hyperfine_field_T": null}}}, "ground_state": {"method": "r²SCAN", "program": "dft", "energy_above_hull_meV_per_atom": 0, "magnetic_order": "ferromagnetic"}, "notes_on_the_results": {"notes": ["At Au the isomer shift comes out as +4.09 mm/s.", "At Au the calculation gives a contact hyperfine field of −78.3 T, counted as positive along the crystal's net spin moment.", "By Löwdin's projections, Au's d orbitals hold 9.61 electrons. These counts move charge from anions to cations, so they compare only between sites with like neighbours, and to about 0.03 electron.", "The isomer shift is against a source in Pt, from the density at the nucleus by a straight line that is fitted to the measured shifts of 12 sites. It misses those by nearly a fifth of their range, so the shift isn't given as a value."]}, "run_times": {"this_property": ["r²SCAN single point with electric field gradients (3 atoms, 25×25×25 k-mesh, spin-polarised, 800 eV cutoff): 74 s on 16 vCPUs (AMD EPYC).", "r²SCAN single point with electric field gradients (3 atoms, 18×18×18 k-mesh, spin-polarised, 800 eV cutoff): 99 s on 4 vCPUs (AMD EPYC).", "r²SCAN single point (3 atoms, 15×15×15 k-mesh, spin-polarised): 42 s on 4 vCPUs (AMD EPYC).", "Together these used 29 vCPU-minutes."]}}